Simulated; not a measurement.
{"formula": "MoMn2P12", "space_group": "C2/c", "property": "orbital make-up of the electronic states", "method": {"name": "r²SCAN, with Löwdin's projections of the states", "program": "our DFT code", "known_error": "In our tests on 61 crystals, our DFT code and VASP agreed within 0.05 eV on a centre and 1 point on a share nine times in ten, but another choice of orbitals often changes a share by 10 to 60% of itself, and typically moves a centre by 0.1 eV, or by 0.3 for an early metal's d and 0.7 for a metal's p."}, "notes": ["Our DFT code projects the states on free atoms' orbitals, made orthogonal by Löwdin's method, and our own script averages over energy, so counts and shares are approximate.", "A shell's centre is the mean energy of the middle 80% of its filled states, over all its element's atoms, and its marks are the means around their 10% and 90% points. Its count includes its share of the bonds, so a formally empty shell has one too.", "Energies are from the valence-band top, and states are counted down to −12 eV, or −17 for Mo 4d and P 3p. A shell may have gaps between its marks, so its centre is a mean and needn't be a level. Weight in a distant band can pull a mark far out, and the centre too.", "The shares of the highest filled and the lowest empty state are means over any states that are degenerate with them. Those within 0.3 eV can differ, since a flatter band nearby can outweigh that state.", "The rest of the states lies in shells that aren't named, such as most elements' outer s, or in no orbital, as between the atoms. Most metals' empty p shells aren't projected on, so their neighbours' counts and shares take in part of that weight."], "caution": "The crystal's structure or ground state is in some doubt; see the notes after the results.", "values": {"filled_shells": {"Mo 4d": {"electrons_per_atom": 5.5, "centre_eV": -2.54, "lower_mark_eV": -6.9, "upper_mark_eV": -0.5}, "Mn 3d": {"electrons_per_atom": 6.2, "centre_eV": -1.71, "lower_mark_eV": -4.7, "upper_mark_eV": -0.3}, "P 3p": {"electrons_per_atom": 3.4, "centre_eV": -4.71, "lower_mark_eV": -10.5, "upper_mark_eV": -1.7}}, "shares_within_0.3_eV_of_the_valence_band_top_percent": {"Mn 3d": 67, "P 3p": 14, "Mo 4d": 14, "the rest": 5}, "shares_within_0.3_eV_of_the_conduction_band_bottom_percent": {"P 3p": 48, "Mn 3d": 17, "Mo 4d": 13, "the rest": 22}, "shares_of_the_highest_filled_state_percent": {"Mn 3d": 44, "Mo 4d": 41, "P 3p": 11, "the rest": 4}, "shares_of_the_lowest_empty_state_percent": {"P 3p": 47, "Mn 3d": 20, "Mo 4d": 12, "the rest": 21}}, "structure": {"cell": {"a": 15.977, "b": 5.72, "c": 10.572, "beta": 115.95}, "sites": [["Mo", "4e", 0, 0.1952, 0.25], ["Mn", "8f", 0.1806, 0.3093, 0.0458], ["P", "8f", 0.0332, 0.4548, 0.9266], ["P", "8f", 0.0616, 0.1399, 0.6668], ["P", "8f", 0.1165, 0.0518, 0.5046], ["P", "8f", 0.1532, 0.325, 0.241], ["P", "8f", 0.1781, 0.3239, 0.8366], ["P", "8f", 0.2271, 0.323, 0.5751]], "relaxed_in": "r²SCAN", "starting_structure": "a calculated one from the Materials Project"}, "ground_state": {"method": "r²SCAN", "program": "our DFT code", "energy_above_hull_meV_per_atom": 11, "magnetic_order": "none"}, "notes_on_the_results": {"notes": ["The remaining notes are on the crystal's structure and ground state.", "In r²SCAN, a gap as narrow as this crystal's is often half the real one, or less."]}, "run_times": {"this_property": ["Our DFT code, r²SCAN single point with density of states (30 atoms, 6×6×6 k-mesh, 11×11×11 k-mesh for the density of states): 2.3 min on 16 vCPUs (AMD EPYC)."]}}